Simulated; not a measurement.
{"subject": "A step of wet etching: the Si–Ge bond of SiH₂–Ge on an edge of a ten-atom cage cut from silicon and capped with H, as on a (100) face, with Si elsewhere, attacked in water by HO₂⁻, as an oxidant, with 3 further water molecules", "context": "The cluster is a free molecule that stands for one site of SiGe, with no lattice to hold it. The etchant is met in the SC-1 clean. Clusters and etchants are crossed systematically, so this needn't be a workable etch, and one step's rate isn't a film's etch rate.", "cluster_smiles": "[SiH2]1[SiH]2[SiH2][SiH]3[SiH2][SiH]1[SiH2][GeH:2]([SiH2]2)[SiH2:1]3", "etchant_smiles": "[O-:3][OH:4]", "numbered_atoms": "1 is the centre, 2 leaves it, and 3 or an atom like it attacks, and parts from 4. Protons on N, O, S and halogens are free to move, so the names are of the starting forms.", "total_charge": -1, "method": {"search": "A learned potential (OrbMol-v2), with a correction for the solvent that we fitted to DFT, searched at random for the complexes, intermediates and saddles, with protons passing directly or by way of the other molecules. It kept only paths on which the named etchant breaks the named bond, though a water may bind the centre too, and which leave the cluster's other bonds whole. So an attack by another of the molecules, on another bond or on a capping group may be faster. Most of that search ran on a quicker network that we taught to copy the potential, which then refined the lowest. All structures are closed shells, so no path by way of radicals, or of the solid's own electrons and holes, was searched.", "structures_and_vibrations": "B3LYP-D4 in PySCF, in a C-PCM continuum of water with SMD's radii (but at least 2 Å for metals), then converged the lowest candidates, followed each saddle downhill to both its ends by relaxations in short steps, and gave the vibrations, by differences of its forces. Its basis is def2-SVP on H to F, and def2-TZVP on heavier atoms without the main groups' f functions, with diffuse functions on N, chalcogens and halogens. Every structure, vibration and energy here is from DFT or beyond. ", "energies": "Final energies are single points by PySCF, in the def2-TZVPD basis with density fitting, in SMD's continuum of water at 25 °C, with SMD18's radii for Br and I and at least 2 Å for each metal. Elements past Kr have def2's scalar-relativistic core potentials, and there is no other relativity, no spin–orbit coupling and no counterpoise correction. The second continuum is C-PCM, with 1.2 times the van der Waals radii (1.32 Å for H, and at least 2.4 Å for metals) and no surface tensions. The values in a vacuum are on the same structures. There most ions with two or more negative charges don't bind their last electrons, which only the basis holds in.", "charges_and_bond_orders": "Charges, Wiberg's bond orders (both in intrinsic atomic orbitals) and frontier levels are ωB97M-V's in SMD. Atoms are numbered by their lines in that point's own structure, and angles are in degrees.", "free_energies": "A free energy adds to each method's energy the zero-point and thermal terms of a rigid rotor and harmonic oscillator, with Grimme's free-rotor entropy for soft modes, at 1 mol/L. Each state is the lowest arrangement that was found for it, with no symmetry number or entropy of conformers, so values are for one bond. Changes of conformer and of hydrogen bonds, the moves of protons away from an intermediate's centre or within the reactants' and products' complexes, and a metal's uptake of water are all taken to be fast.", "barriers_and_rates": "The barrier is the largest rise in free energy along the path, from the separate reactants, their complex, or any intermediate that is reached before that rise's top. B3LYP-D4, with estimated thermal terms, judges which minima off the path are so reached. But where such a minimum seemed deep enough to raise the barrier, and its way in lay within about 30 kJ/mol of that top, ωB97M-V at 25 °C settles it for all methods. Every method's barrier is along the path that is lowest by ωB97M-V, which needn't be its own lowest. Rates are Eyring's, with no tunnelling or recrossing. The continuum is that of pure water at 25 °C at every temperature, which is a rough stand-in for a hot or concentrated bath, and its own entropy is counted in the energy. Bringing molecules together costs a gas's entropy here, so a barrier from the separate reactants probably grows too fast with temperature, by roughly 15 kJ/mol in 100 K, and these rates give no reliable activation energy."}, "known_errors": "These calculations missed their check against measurements, in every method. On 31 measured rates of molecules in water, ωB97M-V's barriers are 13 kJ/mol (17%) off on average, which is over a hundredfold in rate. It orders 49 of 53 clearly different pairs of molecules' rates rightly, but its differences are about as far off as the measured ones are large. Against 19 etch rates of Si, Ge and their compounds, each taken as one site's barrier, it's 27 kJ/mol (30%) off, and orders only 16 of 21 clear pairs rightly, so it doesn't predict selectivities. Its 22 activation energies are 30 kJ/mol (51%) too low on average. No molecule tested an oxidation, fluoride's attack on Si, or any bond of Si or Ge but Si–O, and nothing tested HfO₂, ZrO₂, a low-k film or any III–V compound but AlN. For bonds of Ge, ωB97M-V rightly makes SiGe slower than Si in TMAH, but with a barrier 40 kJ/mol (46%) too high. That of Ge in H₂O₂ is 57 (83%) too high, which wrongly makes it slower than Si there, though it really etches far faster. In our oxidations by peroxides, ωB97M-V is on average 14 kJ/mol (about 12% of the barrier) above CCSD(T) at 100 highest saddles whose O–O is over 1.7 Å, by up to 49, but on average level with it at 292 shorter ones. So a barrier with a long O–O is probably too high, and its choice between two mechanisms with unlike O–O lengths is unreliable. The products' complex is the lowest oxidised form that was found, which may lie further steps beyond the last saddle. In our own tests, three new searches in place of the one, with an earlier and less thorough way of following them up, moved 102 barriers by 4 kJ/mol (6%) on average, 13 of them by over 10, and by at most 26. Converging and vibrating the structures again in a triple-zeta basis on every atom moved 21 smaller cases' barriers by 1.2 kJ/mol (1.4%) on average, and by at most 4. The forces leave out the grid's response. Adding it, on a finer grid, moved 34 structures' free energies by 0.3 kJ/mol on average (0.4% of a typical barrier), and by at most 3.", "separate_reactants": {"about": "The zero of every level is the cluster alone at 1 mol/L, and the etchant together with its waters at 1 mol/L, each in the continuum. The etchant's waters are arranged as in a further search, for forms with fewer hydrogen bonds, whose softer vibrations lower the free energy. ", "cluster": {"centre": "Si10", "centre's_charge": 0.28, "centre's_neighbours": [{"atoms": "Si10–Ge8", "group": "GeH(Si)(Si), which leaves", "length_ang": 2.395, "bond_order": 0.99, "charge": -0.1}, {"atoms": "Si10–Si4", "group": "SiH(Si)(Si)", "length_ang": 2.346, "bond_order": 0.99, "charge": 0.03, "angle_from_the_leaving_atom": 109}, {"atoms": "Si10–H25", "group": "H", "length_ang": 1.489, "bond_order": 0.96, "charge": -0.11, "angle_from_the_leaving_atom": 110}, {"atoms": "Si10–H26", "group": "H", "length_ang": 1.489, "bond_order": 0.96, "charge": -0.11, "angle_from_the_leaving_atom": 110}], "highest_filled_eV": -9.39, "lowest_empty_eV": 0.417}, "etchant_with_its_waters": {"molecules": "HO₂⁻ + 3 H₂O", "highest_filled_eV": -8.871, "imaginary_modes_counted_as_real_per_cm": ["54i"]}}, "mechanism": "oxidation in several steps", "lowest_path_found": [{"point": "the reactants' complex", "molecules": "GeSi₉H₁₆ + HO₂⁻ + 3 H₂O", "free_energy_at_25_C_kJ_per_mol": {"ωB97M-V": 30.8, "PBE0-D3(BJ)": 31.7, "r²SCAN-D4": 30.8, "LC-ωPBE-D3(BJ)": 31.5, "ωB97M-V in C-PCM": 41.1}, "energy_without_thermal_terms_by_ωB97M-V_kJ_per_mol": -27.6, "centre": "Si10", "centre's_charge": 0.27, "centre's_neighbours": [{"atoms": "Si10–Ge8", "group": "GeH(Si)(Si), which leaves", "length_ang": 2.395, "bond_order": 0.99, "charge": -0.1}, {"atoms": "Si10–Si4", "group": "SiH(Si)(Si)", "length_ang": 2.347, "bond_order": 0.99, "charge": 0.03, "angle_from_the_leaving_atom": 109}, {"atoms": "Si10–H30", "group": "H", "length_ang": 1.489, "bond_order": 0.96, "charge": -0.1, "angle_from_the_leaving_atom": 109}, {"atoms": "Si10–H31", "group": "H", "length_ang": 1.486, "bond_order": 0.96, "charge": -0.1, "angle_from_the_leaving_atom": 111}], "imaginary_modes_counted_as_real_per_cm": ["99i"]}, {"point": "saddle 1", "what": "Between the two ends of its descents, Si10–O12 forms.", "unstable_mode_per_cm": "77i", "that_mode_mostly_changes": ["Si10–O12"], "free_energy_at_25_C_kJ_per_mol": {"ωB97M-V": 47.2, "PBE0-D3(BJ)": 59.8, "r²SCAN-D4": 48.7, "LC-ωPBE-D3(BJ)": 60.5, "ωB97M-V in C-PCM": 43.7}, "energy_without_thermal_terms_by_ωB97M-V_kJ_per_mol": -34.4, "centre": "Si10", "centre's_charge": 0.38, "centre's_neighbours": [{"atoms": "Si10–Ge8", "group": "GeH(Si)(Si), which leaves", "length_ang": 2.39, "bond_order": 0.96, "charge": -0.08}, {"atoms": "Si10–Si4", "group": "SiH(Si)(Si)", "length_ang": 2.347, "bond_order": 0.96, "charge": 0.03, "angle_from_the_leaving_atom": 111}, {"atoms": "Si10–O12", "group": "O(O)", "length_ang": 2.267, "bond_order": 0.19, "charge": -0.55, "hydrogen_bonds_accepted": 2, "angle_from_the_leaving_atom": 86}, {"atoms": "Si10–H30", "group": "H", "length_ang": 1.535, "bond_order": 0.83, "charge": -0.23, "angle_from_the_leaving_atom": 97}, {"atoms": "Si10–H31", "group": "H", "length_ang": 1.485, "bond_order": 0.93, "charge": -0.13, "angle_from_the_leaving_atom": 122}]}, {"point": "intermediate 1", "what": "an adduct", "molecules": "GeSi₉H₁₇O₂⁻ + 3 H₂O", "free_energy_at_25_C_kJ_per_mol": {"ωB97M-V": 18.3, "PBE0-D3(BJ)": 23.3, "r²SCAN-D4": 18.2, "LC-ωPBE-D3(BJ)": 43.4, "ωB97M-V in C-PCM": 9.3}, "energy_without_thermal_terms_by_ωB97M-V_kJ_per_mol": -57.0, "centre": "Si10", "centre's_charge": 0.69, "centre's_neighbours": [{"atoms": "Si10–Ge8", "group": "GeH(Si)(Si), which leaves", "length_ang": 2.877, "bond_order": 0.42, "charge": -0.36}, {"atoms": "Si10–Si4", "group": "SiH(Si)(Si)", "length_ang": 2.346, "bond_order": 0.95, "charge": 0.0, "angle_from_the_leaving_atom": 88}, {"atoms": "Si10–O11", "group": "O(O)", "length_ang": 1.783, "bond_order": 0.51, "charge": -0.55, "hydrogen_bonds_accepted": 1, "angle_from_the_leaving_atom": 178}, {"atoms": "Si10–H30", "group": "H", "length_ang": 1.483, "bond_order": 0.91, "charge": -0.15, "angle_from_the_leaving_atom": 83}, {"atoms": "Si10–H31", "group": "H", "length_ang": 1.483, "bond_order": 0.91, "charge": -0.16, "angle_from_the_leaving_atom": 80}]}, {"point": "saddle 2", "what": "Between the two ends of its descents, Ge8–O11 forms, Si10–Ge8 breaks and O11–O12 breaks.", "unstable_mode_per_cm": "380i", "that_mode_mostly_changes": ["O11–O12", "Ge8–O11"], "free_energy_at_25_C_kJ_per_mol": {"ωB97M-V": 59.2, "PBE0-D3(BJ)": 55.0, "r²SCAN-D4": 25.7, "LC-ωPBE-D3(BJ)": 97.8, "ωB97M-V in C-PCM": 53.1}, "energy_without_thermal_terms_by_ωB97M-V_kJ_per_mol": -12.0, "centre": "Si10", "centre's_charge": 0.75, "centre's_neighbours": [{"atoms": "Si10–Ge8", "group": "GeH(Si)(Si), which leaves", "length_ang": 2.904, "bond_order": 0.31, "charge": -0.3}, {"atoms": "Si10–Si4", "group": "SiH(Si)(Si)", "length_ang": 2.355, "bond_order": 0.94, "charge": -0.01, "angle_from_the_leaving_atom": 91}, {"atoms": "Si10–O11", "group": "O(O)", "length_ang": 1.717, "bond_order": 0.64, "charge": -0.56, "hydrogen_bonds_accepted": 1, "angle_from_the_leaving_atom": 66}, {"atoms": "Si10–H30", "group": "H", "length_ang": 1.491, "bond_order": 0.9, "charge": -0.17, "angle_from_the_leaving_atom": 83}, {"atoms": "Si10–H31", "group": "H", "length_ang": 1.502, "bond_order": 0.84, "charge": -0.2, "angle_from_the_leaving_atom": 164}], "other_changing_bonds": [{"atoms": "Ge8–O11", "length_ang": 2.694, "bond_order": 0.14}, {"atoms": "O11–O12", "length_ang": 1.621, "bond_order": 0.85}], "other_imaginary_modes_counted_as_real_per_cm": ["15i"]}, {"point": "the products' complex", "molecules": "GeSi₉H₁₇O₂⁻ + 3 H₂O", "free_energy_at_25_C_kJ_per_mol": {"ωB97M-V": -369.4, "PBE0-D3(BJ)": -352.8, "r²SCAN-D4": -368.5, "LC-ωPBE-D3(BJ)": -355.3, "ωB97M-V in C-PCM": -370.0}, "energy_without_thermal_terms_by_ωB97M-V_kJ_per_mol": -441.5, "centre": "Si10", "centre's_charge": 0.89, "centre's_neighbours": [{"atoms": "Si10–Ge8", "group": "GeH(O)(Si)(Si), which leaves", "length_ang": 4.488, "bond_order": 0, "charge": 0.51}, {"atoms": "Si10–Si4", "group": "SiH(Si)(Si)", "length_ang": 2.369, "bond_order": 0.91, "charge": -0.04}, {"atoms": "Si10–O11", "group": "O", "length_ang": 1.612, "bond_order": 0.91, "charge": -1.03, "hydrogen_bonds_accepted": 3}, {"atoms": "Si10–H30", "group": "H", "length_ang": 1.5, "bond_order": 0.88, "charge": -0.19}, {"atoms": "Si10–H31", "group": "H", "length_ang": 1.499, "bond_order": 0.88, "charge": -0.2}]}], "barrier": {"at_25_C_kJ_per_mol": {"ωB97M-V": 59.2, "PBE0-D3(BJ)": 59.8, "r²SCAN-D4": 48.7, "LC-ωPBE-D3(BJ)": 97.8, "ωB97M-V in C-PCM": 53.1}, "range_over_the_methods_kJ_per_mol": 49.1, "that_range_as_percent_of_ωB97M-V's_barrier": 83, "by_ωB97M-V_it_runs": "from the separate reactants to saddle 2", "its_parts_by_ωB97M-V_kJ_per_mol": {"energy_in_a_vacuum": -118.9, "the_continuum": 106.8, "zero_point_energy": 9.4, "thermal_enthalpy": -2.4, "minus_T_times_entropy": 64.2}, "the_same_rise_by_the_structures'_B3LYP-D4_kJ_per_mol": 62.5}, "rates": [{"celsius": 25, "barrier_by_ωB97M-V_kJ_per_mol": 59.2, "log10_of_the_rate_per_second_with_1_mol_per_L_of_etchant": {"ωB97M-V": 2.4, "PBE0-D3(BJ)": 2.3, "r²SCAN-D4": 4.3, "LC-ωPBE-D3(BJ)": -4.3, "ωB97M-V in C-PCM": 3.5}, "log10_of_the_dilute_rate_constant_from_the_separate_reactants_by_ωB97M-V_L_per_mol_s": 2.4}, {"celsius": 80, "barrier_by_ωB97M-V_kJ_per_mol": 70.7, "log10_of_the_rate_per_second_with_1_mol_per_L_of_etchant": {"ωB97M-V": 2.4, "PBE0-D3(BJ)": 2.2, "r²SCAN-D4": 3.8, "LC-ωPBE-D3(BJ)": -3.3, "ωB97M-V in C-PCM": 3.3}}], "net_reaction": {"about": "That bond's reaction with the neutral reagent, between separate molecules in the continuum with no explicit water, each at 1 mol/L but for water, which is pure. The path's own products may differ from these, as by taking up water. Against eight measured equilibria, ωB97M-V's net reactions are 28 kJ/mol (109%) too favourable for the four in which HF replaces a borate's OH, and 6 (47%) off on average for the rest.", "smiles": "OO + [SiH2]1[SiH]2[SiH2][SiH]3[SiH2][SiH]1[SiH2][GeH]([SiH2]2)[SiH2]3 >> O + [O]1[SiH2][SiH]2[SiH2][SiH]3[SiH2][SiH]([SiH2]2)[SiH2][GeH]1[SiH2]3", "free_energy_at_25_C_kJ_per_mol": {"ωB97M-V": -394.4, "PBE0-D3(BJ)": -373.7, "r²SCAN-D4": -386.4, "LC-ωPBE-D3(BJ)": -385.9, "ωB97M-V in C-PCM": -393.1}, "energy_without_thermal_terms_by_ωB97M-V_kJ_per_mol": -408.2}, "other_saddles_or_held_points": {"about": "These are the structures' own B3LYP-D4 energies, with no thermal terms, above the reactants' complex. None is on the paths above.", "list": [{"between": ["intermediate 1", "an intermediate with the bond broken and a new group on the centre"], "is_a_saddle": false, "energy_kJ_per_mol": 16.0, "changing_bonds_ang": ["Ge–Si 4.31"]}]}, "starts_in_the_search": 8962, "series": ["MH₂–M′ in a ten-atom cage, as on a (100) face, in which what changes is the elements", "SiH₂–Ge on an edge of a ten-atom cage cut from silicon and capped with H, as on a (100) face, with Si elsewhere with each etchant"], "structures_ang": {"the separate cluster": ["Si -2.567 -0.672 -0.520", "Si -1.834 0.407 1.433", "Si -0.253 -0.946 2.520", "Si 1.576 -1.367 1.109", "Si 0.819 -2.434 -0.840", "Si -0.755 -1.093 -1.952", "Si 0.247 0.939 -2.561", "Ge 1.016 2.061 -0.590", "Si -0.846 2.457 0.862", "Si 2.602 0.664 0.536", "H -3.572 0.178 -1.217", "H -3.229 -1.958 -0.161", "H -2.997 0.637 2.340", "H -0.886 -2.236 2.913", "H 0.215 -0.272 3.763", "H 2.552 -2.250 1.812", "H 0.198 -3.741 -0.484", "H 1.972 -2.709 -1.743", "H -1.241 -1.806 -3.170", "H -0.735 1.797 -3.280", "H 1.393 0.687 -3.479", "H 1.679 3.405 -0.975", "H -0.386 3.161 2.092", "H -1.841 3.330 0.180", "H 3.097 1.349 1.763", "H 3.772 0.412 -0.350"], "the reactants' complex": ["Si 3.985 -0.952 0.082", "Si 2.562 0.505 1.248", "Si 1.246 -0.720 2.757", "Si 0.003 -2.360 1.628", "Si 1.454 -3.787 0.458", "Si 2.729 -2.558 -1.083", "Si 1.296 -1.486 -2.600", "Ge -0.178 -0.004 -1.426", "Si 1.158 1.613 -0.271", "Si -1.458 -1.301 0.128", "O -3.021 2.461 -0.086", "O -4.147 3.365 0.159", "O -1.552 3.889 -1.740", "O -2.053 2.277 2.361", "O -4.070 0.720 -1.767", "H 4.824 -0.176 -0.874", "H 4.901 -1.634 1.039", "H 3.381 1.500 2.001", "H 0.311 0.206 3.459", "H 2.114 -1.357 3.787", "H -0.779 -3.155 2.620", "H 2.359 -4.480 1.417", "H 0.665 -4.829 -0.257", "H 3.651 -3.477 -1.813", "H 2.097 -0.717 -3.593", "H 0.501 -2.501 -3.346", "H -1.102 0.696 -2.449", "H 0.304 2.587 0.457", "H 1.978 2.369 -1.258", "H -2.253 -2.319 -0.613", "H -2.402 -0.440 0.886", "H -4.779 2.800 0.635", "H -3.643 1.373 -1.127", "H -0.849 4.282 -1.203", "H -2.096 3.344 -1.088", "H -1.423 1.543 2.386", "H -3.336 0.415 -2.320", "H -2.381 2.307 1.408"], "saddle 1": ["Si -1.571 2.779 -2.083", "Si -3.305 1.472 -1.187", "Si -2.966 -0.765 -1.822", "Si -0.890 -1.541 -1.042", "Si 0.721 -0.193 -2.076", "Si 0.518 2.018 -1.315", "Si 0.514 2.291 1.016", "Ge -1.172 0.900 1.981", "Si -3.281 1.685 1.151", "Si -0.965 -1.382 1.298", "O 1.726 -0.981 2.546", "O 1.264 -0.991 1.159", "O 2.126 -3.363 0.336", "O 3.630 0.051 0.371", "O 4.248 -2.274 1.828", "H -1.770 4.206 -1.696", "H -1.618 2.714 -3.572", "H -4.609 1.952 -1.737", "H -3.031 -0.845 -3.311", "H -4.077 -1.606 -1.292", "H -0.721 -2.952 -1.501", "H 0.473 -0.169 -3.548", "H 2.099 -0.722 -1.893", "H 1.583 2.865 -1.932", "H 0.179 3.725 1.267", "H 1.853 2.058 1.614", "H -1.167 1.072 3.523", "H -4.407 0.902 1.735", "H -3.512 3.115 1.506", "H -2.451 -1.742 1.425", "H -0.431 -2.426 2.209", "H 2.696 -0.255 0.544", "H 2.305 -3.292 -0.613", "H 1.749 -2.467 0.596", "H 3.761 -0.073 -0.580", "H 2.574 -1.472 2.497", "H 4.271 -1.445 1.301", "H 3.652 -2.847 1.297"], "intermediate 1": ["Si 1.923 3.651 1.134", "Si 2.508 2.931 -1.021", "Si 2.964 0.631 -0.946", "Si 1.291 -0.685 0.053", "Si 0.460 0.278 2.030", "Si -0.031 2.563 1.844", "Si -1.717 2.775 0.229", "Ge -0.943 1.567 -1.719", "Si 0.690 3.182 -2.476", "Si -0.465 -1.252 -1.395", "O -0.212 -3.000 -1.152", "O -1.210 -3.778 -1.878", "O -3.250 -3.863 -0.110", "O -2.044 -3.256 2.271", "O 0.237 -4.287 1.197", "H 3.037 3.387 2.091", "H 1.704 5.127 1.124", "H 3.746 3.647 -1.457", "H 4.225 0.389 -0.183", "H 3.204 0.129 -2.331", "H 1.998 -1.930 0.501", "H 1.472 0.061 3.107", "H -0.765 -0.468 2.446", "H -0.414 3.081 3.194", "H -2.947 2.157 0.815", "H -2.045 4.227 0.070", "H -2.139 1.864 -2.722", "H 1.192 2.873 -3.852", "H 0.287 4.623 -2.517", "H -0.288 -1.195 -2.866", "H -1.871 -1.170 -0.934", "H -2.881 -3.592 0.769", "H -3.886 -3.168 -0.339", "H -1.968 -3.818 -1.227", "H -1.910 -2.301 2.380", "H -1.160 -3.602 1.985", "H 0.137 -3.824 0.327", "H 1.073 -3.955 1.558"], "saddle 2": ["Si 0.807 -0.977 -3.949", "Si 2.167 -0.482 -2.102", "Si 1.906 -2.115 -0.436", "Si -0.322 -2.614 0.119", "Si -1.589 -2.925 -1.836", "Si -1.439 -1.082 -3.277", "Si -2.058 0.871 -2.136", "Ge -0.678 1.123 -0.158", "Si 1.458 1.557 -1.197", "Si -1.441 -1.106 1.539", "O -0.667 0.183 2.367", "O -0.738 -0.037 3.971", "O -0.672 2.676 4.528", "O 1.023 3.400 2.479", "O 1.990 0.821 2.570", "H 0.993 0.078 -4.987", "H 1.207 -2.273 -4.569", "H 3.598 -0.464 -2.535", "H 2.639 -1.672 0.788", "H 2.551 -3.385 -0.882", "H -0.271 -3.954 0.791", "H -3.010 -3.178 -1.459", "H -1.110 -4.142 -2.555", "H -2.296 -1.331 -4.476", "H -2.004 2.009 -3.107", "H -3.500 0.726 -1.769", "H -1.106 2.563 0.339", "H 2.483 2.012 -0.213", "H 1.444 2.589 -2.280", "H -2.796 -0.807 0.994", "H -1.747 -1.992 2.714", "H -0.737 0.926 4.199", "H -0.098 3.012 3.796", "H -1.539 3.081 4.372", "H 0.455 3.417 1.692", "H 1.472 2.520 2.436", "H 2.541 0.500 1.841", "H 1.086 0.472 2.386"], "the products' complex": ["Si 1.462 0.057 3.584", "Si 1.733 -1.909 2.335", "Si -0.344 -2.978 2.102", "Si -2.002 -1.657 1.095", "Si -2.099 0.409 2.204", "Si -0.037 1.493 2.492", "Si 1.002 2.301 0.550", "Ge 2.193 0.659 -0.750", "Si 2.777 -1.442 0.284", "Si -1.736 -1.451 -1.250", "O -1.299 0.026 -1.725", "O 1.077 1.866 -4.418", "O -2.774 2.205 -1.390", "O -1.566 0.736 -4.348", "O 1.226 0.296 -2.257", "H 2.776 0.738 3.763", "H 0.940 -0.284 4.938", "H 2.637 -2.835 3.083", "H -0.155 -4.234 1.320", "H -0.784 -3.378 3.470", "H -3.299 -2.344 1.389", "H -3.045 1.331 1.513", "H -2.642 0.192 3.577", "H -0.284 2.677 3.369", "H 2.012 3.303 0.997", "H 0.041 2.997 -0.346", "H 3.479 1.300 -1.330", "H 4.249 -1.422 0.520", "H 2.495 -2.519 -0.704", "H -3.042 -1.888 -1.844", "H -0.739 -2.492 -1.663", "H 1.225 1.302 -3.609", "H -2.222 1.373 -1.466", "H -2.942 2.307 -0.443", "H -1.510 0.442 -3.401", "H -0.698 1.159 -4.505", "H 1.651 1.483 -5.099", "H 0.243 0.180 -2.038"]}, "run_times": ["search by a learned potential (OrbMol-v2) plus a model of solvation (38 atoms): 997 s on 32 vCPUs (AMD EPYC).", "convergence of saddles, with the descents to their ends, by B3LYP-D4 in C-PCM water, in PySCF, 4 runs (38 atoms): 1,388 to 3,015 s each on 32 vCPUs (AMD EPYC, Intel Xeon).", "relaxation of the lowest candidates by B3LYP-D4 in C-PCM water, in PySCF, 4 runs (38 atoms): 727 to 1,790 s each on 32 vCPUs (AMD EPYC).", "vibrations by B3LYP-D4 in C-PCM water, in PySCF, 12 runs (26 to 38 atoms): 973 to 2,250 s each on 32 vCPUs (AMD EPYC, Intel Xeon).", "search by a learned potential (OrbMol-v2) plus a model of solvation, 3 runs (12 to 27 atoms): 35 to 329 s each on 16 vCPUs (AMD EPYC).", "relaxation of the lowest candidates by B3LYP-D4 in C-PCM water, in PySCF, 2 runs (26 to 27 atoms): 82 to 93 s each on 16 vCPUs (AMD EPYC).", "relaxation of the lowest candidates by B3LYP-D4 in C-PCM water, in PySCF, 3 runs (3 to 12 atoms): 17 to 139 s each on 4 vCPUs (AMD EPYC).", "vibrations by B3LYP-D4 in C-PCM water, in PySCF, 3 runs (3 to 12 atoms): 7 to 170 s each on 4 vCPUs (AMD EPYC).", "search by a learned potential (OrbMol-v2) plus a model of solvation, 2 runs (3 to 4 atoms): 10 to 60 s each on 4 vCPUs (AMD EPYC).", "def2-TZVPD single points in PySCF, in four functionals in SMD water, and in ωB97M-V also in C-PCM and a vacuum, 5 runs (38 atoms): 837 to 1,237 s each on 16 vCPUs (AMD EPYC, Intel Xeon).", "def2-TZVPD single points in PySCF, in four functionals in SMD water, and in ωB97M-V also in C-PCM and a vacuum, 2 runs (26 to 27 atoms): 538 to 585 s each on 8 vCPUs (AMD EPYC).", "def2-TZVPD single points in PySCF, in four functionals in SMD water, and in ωB97M-V also in C-PCM and a vacuum, 3 runs (3 to 12 atoms): 18 to 158 s each on 4 vCPUs (AMD EPYC, Intel Xeon)."]}